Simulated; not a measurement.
{"formula": "CrVMoO7", "space_group": "P-1", "property": "Bader charges", "method": {"name": "r²SCAN+U (U = 1 eV on Cr, 1 eV on V and 2.7 eV on Mo), with Bader's analysis of the density", "program": "our DFT code", "known_error": "In our tests on over 100 crystals, our DFT code's and VASP's mean charges of an element differed by 0.01 e in the median, and by about 0.3 e at most, in perchlorates, where our DFT code's match a calculation with all the electrons."}, "notes": ["Sites are numbered by element in the order of the structure's list, and are given only where an element's atoms differ by 0.05 e or more.", "A Bader charge is not an oxidation state: in a salt it's usually smaller, and in an alloy it also counts how the atoms share the space.", "Our own script averages the atoms' charges, and gives any maximum of the density on a bond between two like atoms of a non-metal or metalloid to those atoms.", "The remaining notes are on the crystal's structure and ground state.", "In our tests on oxides, the gap in r²SCAN with a U missed measured ones by 0.5 eV on average, and was about as often too wide as too narrow.", "r²SCAN+U can choose the wrong magnetic order, or give one to a crystal that really has none."], "values": {"mean_charges_e": {"Cr": 1.99, "V": 2.32, "Mo": 2.79, "O": -1.01}, "charges_of_unlike_sites_e": {"O1": -1.01, "O2": -1.11, "O3": -0.98, "O4": -0.89, "O5": -1.09, "O6": -0.97, "O7": -1.05}, "mean_basin_volumes_Å3": {"Cr": 7.6, "V": 7.6, "Mo": 10.9, "O": 15.8}}, "structure": {"cell": {"a": 5.522, "b": 6.608, "c": 7.867, "alpha": 83.85, "beta": 90.49, "gamma": 78.25}, "sites": [["Cr", "2i", 0.1732, 0.3124, 0.0951], ["V", "2i", 0.3112, 0.7604, 0.164], ["Mo", "2i", 0.2875, 0.7898, 0.6091], ["O", "2i", 0.0591, 0.6822, 0.7181], ["O", "2i", 0.108, 0.6234, 0.0745], ["O", "2i", 0.2062, 0.0123, 0.1119], ["O", "2i", 0.2092, 0.0539, 0.5972], ["O", "2i", 0.3366, 0.7034, 0.3926], ["O", "2i", 0.4105, 0.3093, 0.9149], ["O", "2i", 0.437, 0.2911, 0.2649]], "relaxed_in": "r²SCAN+U (U = 1 eV on Cr, 1 eV on V and 2.7 eV on Mo)", "starting_structure": "a measured one from the Crystallography Open Database"}, "ground_state": {"method": "r²SCAN+U", "program": "our DFT code", "energy_above_hull_meV_per_atom": 5, "magnetic_order": "antiferromagnetic"}, "run_times": {"this_property": ["Our DFT code, r²SCAN+U single point with Bader charges (40 atoms, 80 k-points, spin-polarised): 81 s on 16 vCPUs (AMD EPYC)."]}}